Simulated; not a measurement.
{"series": "on bare β-Ga₂O₃(010): MCl₄ dissociates at its bond to Cl", "what_changes": "the central atom M", "about": "These values are gathered from the members' own records, and the series may have further members that aren't given here. A pair of members is compared in the methods that have both. The methods disagree on it if two put it in opposite orders, each by more than any stated margin, and it's otherwise too close to tell if one is within that margin. Signs are counted likewise. A percentage is null where the mean size is within the margin. Agreement between methods doesn't show that they're right.", "quantities": [{"quantity": "the saddle's energy from the gas, in eV", "methods_and_checks": ["Plane-wave PAW DFT on slabs in the DFT code, with no zero-point terms. A learned potential proposed the structures, r²SCAN+rVV10 converged them, and any other method is a single point on those. This sort of step missed our check against measurements. Against 2 measured activation energies of water's and methanol's sticking on Si(001), with zero-point terms added, r²SCAN+rVV10 was off by 0.45 eV on average (123% of their mean size), and too low in each. On the same structures the error was 0.27 eV (74%) in HSE06-D3(BJ), 0.33 eV (92%) in rev-vdW-DF2, 0.15 eV (40%) in RPBE. An apparent activation energy of sticking is only a rough measure of the saddle's energy from the gas. No precursor was checked. RPBE has no dispersion term, so can put a state that dispersion binds, as it does a large adsorbed molecule, far too high. The methods' agreement is therefore also counted without it."], "members": [{"member": "Hf", "r²SCAN+rVV10": -3.71, "HSE06-D3(BJ)": -3.88, "rev-vdW-DF2": -3.17, "RPBE": -1.69, "ωB97M-V": -3.83}, {"member": "Ti", "note": "Its own record lists a doubt. Its path starts with one bond already parted, for which no saddle was located.", "r²SCAN+rVV10": -3.38, "HSE06-D3(BJ)": -3.57, "rev-vdW-DF2": -2.88, "RPBE": -1.44, "ωB97M-V": -3.46}], "agreement": {"margin": 0.03, "all methods but RPBE": {"on_each_member's_sign": {"agree": 2, "disagree": 0}, "on_each_pair's_order": {"agree": 1, "disagree": 0}}, "all methods": {"on_each_member's_sign": {"agree": 2, "disagree": 0}, "on_each_pair's_order": {"agree": 1, "disagree": 0}}, "HSE06-D3(BJ) against r²SCAN+rVV10": {"on_each_member's_sign": {"agree": 2, "disagree": 0}, "on_each_pair's_order": {"agree": 1, "disagree": 0}, "mean_difference": -0.18, "mean_absolute_difference_as_percent_of_the_mean_size": 5.1, "mean_absolute_difference_in_changes_between_members_as_percent_of_their_mean_size": 6.1}, "rev-vdW-DF2 against r²SCAN+rVV10": {"on_each_member's_sign": {"agree": 2, "disagree": 0}, "on_each_pair's_order": {"agree": 1, "disagree": 0}, "mean_difference": 0.52, "mean_absolute_difference_as_percent_of_the_mean_size": 14.7, "mean_absolute_difference_in_changes_between_members_as_percent_of_their_mean_size": 12.1}, "ωB97M-V against r²SCAN+rVV10": {"on_each_member's_sign": {"agree": 2, "disagree": 0}, "on_each_pair's_order": {"agree": 1, "disagree": 0}, "mean_difference": -0.1, "mean_absolute_difference_as_percent_of_the_mean_size": 2.8, "mean_absolute_difference_in_changes_between_members_as_percent_of_their_mean_size": 12.1}, "RPBE against r²SCAN+rVV10": {"on_each_member's_sign": {"agree": 2, "disagree": 0}, "on_each_pair's_order": {"agree": 1, "disagree": 0}, "mean_difference": 1.98, "mean_absolute_difference_as_percent_of_the_mean_size": 55.9, "mean_absolute_difference_in_changes_between_members_as_percent_of_their_mean_size": 24.2}}}, {"quantity": "the reaction energy, in eV", "methods_and_checks": ["Plane-wave PAW DFT on slabs in the DFT code, with no zero-point terms. A learned potential proposed the structures, r²SCAN+rVV10 converged them, and any other method is a single point on those. This sort of step missed our check against measurements. Against 2 measured activation energies of water's and methanol's sticking on Si(001), with zero-point terms added, r²SCAN+rVV10 was off by 0.45 eV on average (123% of their mean size), and too low in each. On the same structures the error was 0.27 eV (74%) in HSE06-D3(BJ), 0.33 eV (92%) in rev-vdW-DF2, 0.15 eV (40%) in RPBE. An apparent activation energy of sticking is only a rough measure of the saddle's energy from the gas. No precursor was checked. RPBE has no dispersion term, so can put a state that dispersion binds, as it does a large adsorbed molecule, far too high. The methods' agreement is therefore also counted without it."], "members": [{"member": "Hf", "r²SCAN+rVV10": -4.58, "HSE06-D3(BJ)": -4.8, "rev-vdW-DF2": -3.94, "RPBE": -2.5, "ωB97M-V": -4.64}, {"member": "Ti", "note": "Its own record lists a doubt.", "r²SCAN+rVV10": -4.51, "HSE06-D3(BJ)": -4.8, "rev-vdW-DF2": -3.88, "RPBE": -2.51, "ωB97M-V": -4.63}], "agreement": {"margin": 0.03, "all methods but RPBE": {"on_each_member's_sign": {"agree": 2, "disagree": 0}, "on_each_pair's_order": {"agree": 0, "disagree": 0, "too_close_to_tell": 1}}, "all methods": {"on_each_member's_sign": {"agree": 2, "disagree": 0}, "on_each_pair's_order": {"agree": 0, "disagree": 0, "too_close_to_tell": 1}}, "HSE06-D3(BJ) against r²SCAN+rVV10": {"on_each_member's_sign": {"agree": 2, "disagree": 0}, "on_each_pair's_order": {"agree": 0, "disagree": 0, "too_close_to_tell": 1}, "mean_difference": -0.255, "mean_absolute_difference_as_percent_of_the_mean_size": 5.6, "mean_absolute_difference_in_changes_between_members_as_percent_of_their_mean_size": 100.0}, "rev-vdW-DF2 against r²SCAN+rVV10": {"on_each_member's_sign": {"agree": 2, "disagree": 0}, "on_each_pair's_order": {"agree": 1, "disagree": 0}, "mean_difference": 0.635, "mean_absolute_difference_as_percent_of_the_mean_size": 14.0, "mean_absolute_difference_in_changes_between_members_as_percent_of_their_mean_size": 14.3}, "ωB97M-V against r²SCAN+rVV10": {"on_each_member's_sign": {"agree": 2, "disagree": 0}, "on_each_pair's_order": {"agree": 0, "disagree": 0, "too_close_to_tell": 1}, "mean_difference": -0.09, "mean_absolute_difference_as_percent_of_the_mean_size": 2.0, "mean_absolute_difference_in_changes_between_members_as_percent_of_their_mean_size": 85.7}, "RPBE against r²SCAN+rVV10": {"on_each_member's_sign": {"agree": 2, "disagree": 0}, "on_each_pair's_order": {"agree": 0, "disagree": 0, "too_close_to_tell": 1}, "mean_difference": 2.04, "mean_absolute_difference_as_percent_of_the_mean_size": 44.9, "mean_absolute_difference_in_changes_between_members_as_percent_of_their_mean_size": 114.3}}}]}